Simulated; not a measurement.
{"formula": "CaCu3Ga2Nb2O12", "space_group": "Pn-3", "property": "relaxed structure and formation energy", "method": {"name": "r²SCAN", "program": "dft", "known_error": "On oxides and halides in our tests, it missed measured formation enthalpies by 0.07 eV per atom and volumes by 1% on average. Its competing phases and elements may have used any of our builds. Put on one zero, their energies agreed within 0.13 meV per atom in nine of ten, but about one magnetic run in fifty ended in another state."}, "notes": ["A learned potential took the relaxation's first steps, and DFT finished it. No distortion of lower symmetry was looked for, except any that an order of spins or orbitals brings, so the crystal may be unstable against one.", "The hull is built from a list of measured and predicted phases of these elements, in the same method. Most of those were relaxed by a learned potential and then loosely by DFT, which in a few left the potential's cell as it was.", "In our tests the cohesive energies of 22 transition metals missed by 0.4 eV per atom on average, and a compound carries its elements' errors in proportion.", "The relaxed crystal is itself among the listed phases, one from the Materials Project.", "r²SCAN can choose the wrong magnetic order, or give one to a crystal that really has none."], "caution": "Some of these results are doubtful; see the notes after them.", "values": {"formation_energy_eV_per_atom": -2.11, "energy_above_hull_meV_per_atom": 50, "cohesive_energy_eV_per_atom": 5.43, "band_gap_eV": 1.53, "gap_is_direct": true, "least_direct_gap_eV": 1.53, "density_g_per_cm3": 5.99, "volume_Å3_per_atom": 10.37, "magnetic_order": "antiferromagnetic", "kind_of_order_is_decided_in_this_method": true, "net_moment_μB_per_formula_unit": 0.0, "dimensions_of_bonding": 3, "is_polar": false, "nearest_neighbours_Å": {"Cu–O": 1.97, "Ga–O": 1.98, "Nb–O": 1.99, "Ca–O": 2.62}, "neighbours": {"Ca": "12 O at 2.62 Å [CaO₁₂ icosahedron]", "Cu": "8 O (4 at 1.97 and 4 at 2.82 Å) [CuO₄ square, angles 84 to 96°; 4 more O at 3.31 Å]", "Ga": "6 O at 1.98 Å [GaO₆ octahedron]", "Nb": "6 O at 1.99 Å [NbO₆ octahedron]", "O": "2 Cu at 1.97 and 2.82 Å, 1 Ga at 1.98 Å, 1 Nb at 1.99 Å and 1 Ca at 2.62 Å"}, "shortest_distances_of_other_pairs_Å": {"Ca–Ga": 3.23, "Ca–Nb": 3.23, "Cu–Ga": 3.23, "Cu–Nb": 3.23, "Ca–Cu": 3.73, "Cu–Cu": 3.73, "Ga–Nb": 3.73}, "lowest_mixture_of_other_formulas": [{"formula": "CaNb2O6", "space_group": "Pbcn", "share_of_atoms": 0.45, "formation_energy_eV_per_atom": -3.127, "structure_is_from": "the Materials Project"}, {"formula": "CuO", "space_group": "C2/c", "share_of_atoms": 0.3, "formation_energy_eV_per_atom": -0.771, "structure_is_from": "the Materials Project"}, {"formula": "Ga2O3", "space_group": "C2/m", "share_of_atoms": 0.25, "formation_energy_eV_per_atom": -2.087, "structure_is_from": "the Materials Project"}], "energy_above_that_mixture_meV_per_atom": 50}, "structure": {"origin_choice": 2, "cell": {"a": 7.458}, "sites": [["Ca", "2a", 0.25, 0.25, 0.25], ["Cu", "6d", 0.25, 0.75, 0.75], ["Ga", "4b", 0, 0, 0], ["Nb", "4c", 0.5, 0.5, 0.5], ["O", "24h", 0.0541, 0.5735, 0.7494]], "relaxed_in": "r²SCAN", "before_relaxation": {"source": "a calculated one from the Materials Project", "space_group": "Pn-3", "origin_choice": 2, "cell": {"a": 7.563}, "sites": [["Ca", "2a", 0.25, 0.25, 0.25], ["Cu", "6d", 0.25, 0.75, 0.75], ["Ga", "4b", 0, 0, 0], ["Nb", "4c", 0.5, 0.5, 0.5], ["O", "24h", 0.0539, 0.575, 0.7491]]}}, "notes_on_the_results": {"notes": ["Through its 12 O, Ca shares faces with 4 Ga and 4 Nb, edges with 6 Cu, and corners with 12 Cu. Through its 8 O, Cu shares edges with 2 Ca, 4 Cu, 4 Ga and 4 Nb, and corners with 4 Ca. Through its 6 O, Ga shares faces with 2 Ca, edges with 6 Cu, and corners with 6 Nb. Through its 6 O, Nb shares faces with 2 Ca, edges with 6 Cu, and corners with 6 Ga.", "The formation energy is relative to fcc Ca, fcc Cu, α-Ga, bcc Nb and O₂ molecules.", "Learned potentials relaxed some other structures of this formula and put them higher, and DFT didn't calculate them, so one may still be lower. The nearest is in space group C2/m, and is estimated to lie about 30 meV per atom higher.", "The band gap is direct, at M.", "Without a U, the gap in r²SCAN of a compound with moments on an open d shell can be several times too narrow."]}, "run_times": {"relaxation_and_ground_state": ["The learned potential PET-MAD, first guess at the structure, which DFT may not use (40 atoms): 14 s on 4 vCPUs (Intel Xeon).", "r²SCAN single point, 5 runs (40 atoms): from 10 s to 39 s (both of those: 3×3×3 k-mesh, spin-polarised, light settings) on 4 vCPUs, summing to 98 s.", "r²SCAN single point, 11 runs (spin-polarised): from 7 s (40 atoms, 3×3×3 k-mesh, light settings) to 89 s (40 atoms, 5×5×5 k-mesh) on 16 vCPUs, summing to 4.5 min.", "r²SCAN relaxation (40 atoms, 3×3×3 k-mesh, spin-polarised, 5 steps): 22 s on 16 vCPUs (Intel Xeon).", "r²SCAN single point with band energies, 2 runs (40 atoms, 5×5×5 k-mesh, spin-polarised): 55 s (bands at 4 k-points) and 69 s (bands at 16 k-points) on 16 vCPUs (Intel Xeon).", "Together these used 2.0 vCPU-hours."]}}